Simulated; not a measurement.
{"formula": "K2LiAlP2", "space_group": "Ibam", "property": "large polarons", "method": {"name": "r²SCAN, by Fröhlich's model and Feynman's solution of it, from the band masses, the Born charges and the vibrations at Γ", "program": "dft", "known_error": "In our tests on six simple semiconductors and halides, the electrons' coupling lay within 20% of the value that follows from measurements in five (listed by Devreese, arXiv:cond-mat/0004497) and was half of it in CuCl (whose measured phonon we took from memory), and holes, edges of d or f bands and compounds of Pb, Bi or Po weren't tested."}, "notes": ["Masses are in electron masses, at the polar phonons' energy from each band edge, and α is the Fröhlich coupling. The model leaves out short-range forces, which can trap a carrier whatever its α.", "Here k is in the reciprocal vectors of the cell that is given.", "The remaining notes are on the crystal's structure and ground state.", "The gap in r²SCAN is typically 20 to 30% too narrow, by our tests."], "values": {"electron_frohlich_coupling": 1.28, "electron_polaron_binding_meV": 47, "electron_polaron_mass_m_e": 0.71, "hole_frohlich_coupling": 2.55, "hole_polaron_binding_meV": 92, "hole_polaron_mass_m_e": 3.3, "mean_longitudinal_polar_phonon_meV": 36}, "structure": {"cell": {"a": 6.145, "b": 14.741, "c": 6.092}, "sites": [["K", "8j", 0.2265, 0.1741, 0], ["Li", "4a", 0, 0, 0.25], ["Al", "4b", 0.5, 0, 0.25], ["P", "8j", 0.2207, 0.4114, 0]], "relaxed_in": "r²SCAN", "starting_structure": "a calculated one from the Materials Project"}, "ground_state": {"method": "r²SCAN", "program": "dft", "energy_above_hull_meV_per_atom": 0, "magnetic_order": "none"}, "notes_on_the_results": {"notes": ["ε∞ is 5.31 and ε₀ is 9.65, and 1/ε∞ − 1/ε₀, as a mean over directions, is 0.0850. The longitudinal polar modes that screen most lie between 19 and 53 meV.", "Electrons, at a point near k = (0, 1, 0.34): the conductivity mass is 0.56, and α uses ⟨√m⟩² = 0.57. Summed over the polar modes, α is 1.28, and with a mean phonon of 36 meV the length √(ħ/2mω) is 13.6 Å. The polaron is bound by 46.8 meV, and its mass is 0.71.", "Holes, at a point near k = (0.47, 0, 0): the conductivity mass is 1.7, and α uses ⟨√m⟩² = 2.1. Summed over the polar modes, α is 2.55, and with a mean phonon of 35 meV the length √(ħ/2mω) is 7.2 Å. The polaron is bound by 91.9 meV, and its mass is 3.3. With the band's anisotropy, the coupling is taken to add to the polaron's mass as α = 3.13 would in a round band. By direction and band, the masses run from about 0.95 to 13 or more, so one mass stands for them only roughly."]}, "run_times": {"this_property": ["r²SCAN DFPT Γ-point phonons, permittivity and Born charges with their ground state (12 atoms, 64 k-points, further k-points of its own for the field's response): 33 s on 4 vCPUs (AMD EPYC).", "r²SCAN single point with band energies, 2 runs (12 atoms, 32 k-points): 11 s (bands at 105 k-points) and 11 s (bands at 99 k-points) on 16 vCPUs (Intel Xeon).", "r²SCAN single point with band energies, 2 runs (12 atoms, 32 k-points): 8 s (bands at 4 k-points) and 10 s (bands at 1 k-point) on 4 vCPUs (Intel Xeon).", "Together these used 9.3 vCPU-minutes."]}}